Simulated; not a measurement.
{"formula": "BaMg2Sb2", "space_group": "P-3m1", "property": "point defect", "of": {"defect": "Ba vacancy"}, "method": {"name": "r²SCAN+rVV10 supercell at one k-point, searched from several starting structures in PBEsol, corrected for its size, and set against HSE06's band edges", "program": "VASP 6.6.1, with our DFT code for the band edges and the permittivity, and pydefect 0.10.1 for the correction"}, "notes": ["Charges from +2 to −2 were calculated, in a supercell of 50 atoms whose images lie 11.6 Å apart. There, at one mean-value k-point, away from Γ, VASP relaxed 16 defect structures with PBEsol, and then, with r²SCAN+rVV10, the best at each charge that the defect held. A relaxation stops, often at its first step in the second functional, once it is predicted to gain under 4 meV more in the first or 8 meV in the second, and that gain is counted. One that runs out of steps may have up to 50 meV left. The size correction (after Kumagai and Oba) uses a static permittivity of 13.7 to 15.5 by axis.", "At a charge of 0 or above, the vacancy's holes can bond the anions around it in many ways. So further starting structures brought those anions together, or moved one towards the empty site. The most promising new structures, if any, were also relaxed in r²SCAN+rVV10, and count where it finds them clearly lower. A still lower one isn't ruled out.", "Only the nearest neighbours are listed, so longer bonds may be left out.", "The remaining notes are on the crystal's structure and ground state.", "Without spin–orbit coupling, a narrow gap in r²SCAN+rVV10 of a compound of Sb, Te, Hg or Tl can be too wide as well as too narrow.", "With spin–orbit coupling a gap in r²SCAN+rVV10 is usually too narrow, so it needn't be nearer the real one than the gap without."], "caution": "The crystal's structure or ground state is in some doubt; see the notes after the results.", "values": {"host_band_gap_eV": 1.36, "stable_charges": [0, -1, -2], "transition_levels": [{"charges": "0/-1", "above_valence_band_eV": 0.03, "below_conduction_band_eV": 1.33, "kind": "shallow acceptor"}, {"charges": "-1/-2", "above_valence_band_eV": 0.12, "below_conduction_band_eV": 1.24, "kind": "shallow acceptor"}], "formation_energy_with_fermi_level_at_valence_band_top_eV": {"+2": 2.71, "0": 2.2, "-1": 2.23, "-2": 2.35}, "formation_energy_with_fermi_level_in_mid_gap_eV": 0.99, "growth_for_these_energies": {"favours_the_defect": "most", "chemical_potentials_from_elements_at_0_K_eV": {"Ba": -3.15}, "in_equilibrium_with": ["elemental Sb", "solid Mg₃Sb₂ from the Materials Project"]}, "opposite_growth": {"chemical_potentials_from_elements_at_0_K_eV": {"Ba": -1.03}, "in_equilibrium_with": ["elemental Mg", "solid Ba₂MgSb₂ (structure by analogy)"], "adds_to_formation_energy_eV": 2.12}}, "structure": {"cell": {"a": 4.773, "c": 8.145}, "sites": [["Ba", "1a", 0, 0, 0], ["Mg", "2d", "1/3", "2/3", 0.3764], ["Sb", "2d", "1/3", "2/3", 0.7316]], "relaxed_in": "r²SCAN+rVV10", "starting_structure": "a measured one from the Crystallography Open Database"}, "ground_state": {"method": "r²SCAN+rVV10", "program": "our DFT code", "energy_above_hull_meV_per_atom": 0, "magnetic_order": "none"}, "notes_on_the_results": {"notes": ["Aligned by the mean electrostatic potential, HSE06's valence-band top lies 0.17 eV below r²SCAN+rVV10's, and its conduction-band bottom 0.09 eV above r²SCAN+rVV10's, whose gap is 1.10 eV with the supercell's settings. These values leave out spin–orbit coupling, which narrows the ground state's gap by 0.21 eV. Unless it is said below, a deep level stays put while those edges move, so its depth changes by that edge's shift.", "The level (0/−1) is shallow: no deeper state of its hole was found by a search that began in PBEsol, and a hydrogen-like model with a calculated band mass of 0.44 free-electron masses binds it by roughly 0.029 eV. The level (−1/−2) is shallow: no deeper state of its hole was found by a search that began in PBEsol, and a hydrogen-like model with a calculated band mass of 0.44 free-electron masses binds it by roughly 0.12 eV. No positive state was found to be stable in the gap (though the crossing (+2/−2) lies only 0.09 eV inside the valence band).", "At a charge of −2, its 6 nearest Sb (at first 3.52 Å away) move by under 0.05 Å on average, and its 6 nearest Mg (at first 4.12 Å away) move about 0.05 Å inwards.", "At a charge of +2 it or the atoms near it can rearrange, but the best such structure that was found misses being stable by 0.51 eV where it comes nearest: one Sb atom nearby moves 2.8 Å, into the empty site, and then has 2 Sb at 2.97 Å and 2 Mg at 3.30 to 3.37 Å.", "With the Fermi level less than 0.19 eV below the conduction-band bottom its energy is below zero, so it would form until it had pushed the Fermi level back.", "The remaining notes are on the crystal's structure and ground state.", "Learned potentials relaxed some other structures of this formula and put them higher, and DFT didn't calculate them, so one may still be lower."], "on_the_method": {"known_error": "This sort of defect wasn't checked systematically, but donors' levels deeper than 0.1 eV were 0.4 eV from measured ones on average, and anion vacancies' 0.6 eV; formation energies were 0.5 eV off for Schottky and Frenkel pairs, nearly all in halides, and a like calculation of neutral oxygen vacancies was 0.8 eV off."}}, "run_times": {"this_property": ["Our DFT code, r²SCAN single point, 2 runs (5 atoms): 6 s (75 k-points) and 9 s (288 k-points) on 4 vCPUs.", "Our DFT code, r²SCAN single point with band energies, 3 runs (5 atoms, 75 k-points): from 7 s (bands at 18 k-points) to 12 s (bands at 68 k-points) on 4 vCPUs (AMD EPYC), summing to 30 s.", "Our DFT code, HSE06 single point with band energies (5 atoms, 144 k-points, bands at 2 k-points): 50 s on 16 vCPUs (AMD EPYC).", "Our DFT code, r²SCAN single point with band energies (5 atoms, 144 k-points, bands at 4 k-points): 7 s on 4 vCPUs (AMD EPYC).", "Our DFT code, r²SCAN DFPT Γ-point phonons, permittivity and Born charges with their ground state (5 atoms, 144 k-points, 405-point k-mesh for the density and further k-points of its own for the field's response): 33 s on 16 vCPUs (AMD EPYC).", "pydefect, finite-size charge corrections, 13 runs: 2 to 3 s each on 4 vCPUs, summing to 30 s.", "Its runs, timed or not, include those on the perfect crystal, and any on an element, but not those behind its hull of competing phases."]}}